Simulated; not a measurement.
{"formula": "Pt2Au13", "space_group": "P-1", "property": "plasma frequency and Fermi velocity", "method": {"name": "r²SCAN", "program": "The DFT code and BoltzTraP2 26.3.1", "known_error": "In our tests on 28 metals, its plasma frequencies missed the measured ones by 13% in the median and were mostly too high, most of all in the magnets Fe and FeSn, at 1.7 and 2.6 times the measured."}, "notes": ["BoltzTraP2 interpolated the bands from 9622 irreducible k-points. The sums over the Fermi surface are at 300 K, without spin–orbit coupling. The plasma frequency is Drude's, unscreened. All electrons are taken to have one mean free path λ, which isn't calculated. Correlations that make electrons heavier are left out."], "structure": {"cell": {"a": 4.995, "b": 7.121, "c": 7.649, "alpha": 107.45, "beta": 95.95, "gamma": 90.65}, "sites": [["Pt", "2i", 0.0661, 0.1306, 0.3993], ["Au", "1a", 0, 0, 0], ["Au", "2i", 0.1329, 0.2618, 0.7937], ["Au", "2i", 0.1985, 0.3951, 0.1994], ["Au", "2i", 0.2637, 0.5303, 0.5984], ["Au", "2i", 0.3325, 0.6633, 0.0018], ["Au", "2i", 0.3967, 0.8013, 0.4034], ["Au", "2i", 0.4663, 0.9311, 0.7988]], "relaxed_in": "r²SCAN", "starting_structure": "a calculated one from the Alexandria database"}, "values": {"plasma_frequency_eV": 6.54, "rms_fermi_velocity_1e5_m_per_s": 10.2, "resistivity_times_mean_free_path_1e-16_ohm_m2": 12.3, "lowest_plasma_frequency_eV": 5.78, "highest_plasma_frequency_eV": 7.18, "resistivity_times_mean_free_path_along_best_axis_1e-16_ohm_m2": 10.5, "resistivity_times_mean_free_path_along_worst_axis_1e-16_ohm_m2": 15.3}, "ground_state": {"method": "r²SCAN", "program": "dft", "energy_above_hull_meV_per_atom": 8, "magnetic_order": "none"}, "notes_on_the_results": {"notes": ["The plasma frequency is 7.18 eV at 6° from the normal to the bc plane, 6.59 at 11° from [011] and 5.78 at 7° from [01−1], with a root mean square of 6.54. On their own k-mesh, these sums have 0.27 states per eV and atom at the Fermi level.", "The resistivity times λ is 10.5 × 10⁻¹⁶ Ω m² at 8° from the normal to the bc plane, 11.9 at 13° from [011] and 15.3 at 9° from [01−1], with a harmonic mean of 12.3."]}, "run_times": {"this_property": ["r²SCAN single point with band energies, 28 runs (15 atoms, 192 k-points): from 20 s (bands at 152 k-points) to 2.5 min (bands at 660 k-points) on 16 vCPUs, summing to 30 min.", "BoltzTraP2, band interpolation and Boltzmann transport, 3 runs (15 atoms, 8 bands): from 11 s (152 irreducible k-points) to 16 s (1,190 irreducible k-points) on 4 vCPUs (Intel Xeon), summing to 39 s.", "BoltzTraP2, band interpolation and Boltzmann transport, 2 runs (15 atoms, 8 bands): 37 s (3,302 irreducible k-points) and 3.4 min (9,622 irreducible k-points) on 32 vCPUs (AMD EPYC).", "Together these used 10 vCPU-hours."]}}